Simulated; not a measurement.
{"material": "amorphous SiO₂/largely crystalline HfO₂ with an oxide layer of 75% Ra and 25% Dy", "family": "dipole layers between amorphous silica and largely crystalline hafnia", "design": {"dopant": "Ra", "codopant": "Dy", "share": 25}, "added_cations_1e14_per_cm2": {"Dy": 1.81, "Ra": 5.44}, "method": "Learned potentials made this structure. NEP89 quenched the two films, and PET-MAD relaxed them, and then, with every mass set to 25 u, melted the middle of the stack at 5000 K, held it at 3200 K for 4.5 ps, cooled it to 1400 K in 9 ps and then to 100 K, and relaxed it. r²SCAN in our DFT code at 500 eV (PAW, Γ point, dipole correction) then relaxed it for up to 12 steps, towards 0.12 eV/Å. Atoms tagged 0 stayed where the potentials put them, and those tagged 2 moved as one body. The undoped stacks' and crystalline oxides' values were calculated beforehand in our DFT code, with the same PAW files. A threshold shift is the vacuum step of a blank, which is the same stack with a layer of HfO₂, less this stack's. The learned potential is poor for open 4f shells, so it melted Y in place of Dy, and only the DFT relaxation tells the two apart. There Dy is trivalent, with its 4f electrons held in the core, so their levels are left out of the gap.", "check_against_measurements": "This method missed its check: for six elements, differences between mean shifts were 0.32 V off, where 0.25 was allowed and predicting no change gives 0.44. That supports a large change's direction, and not its size. The other quantities are unchecked. Measured with Dy alone, in other stacks: about −0.25 V from a 1 nm cap, of which an unknown share reached the interface (Van Elshocht et al., Journal of Vacuum Science and Technology B 27, 209, 2009). No measured shift was compared for Ra.", "limits": "There is no silicon channel, gate metal or fixed charge, and the layer was put at the interface by hand. The potentials have no explicit long-range electrostatics. PET-MAD's energies favour large dipoles more than r²SCAN's do, so it probably exaggerates differences between layers. The slab's free faces can set its gap. The melt's height is fixed by an assumed volume for each oxide, which the added thickness mostly repeats.", "note": "This is one small glass. Its step scatters from glass to glass by 0.6 to 1.2 V, depending on the layer, so only the mean of many is a prediction. A state's shares are as our DFT code divides it among the atoms, and another division would give other shares.", "caution": "Some of these results are doubtful; see the notes after them.", "zero_of_the_shifts": "The blank only adds HfO₂ to HfO₂, which should shift nothing, yet its vacuum step lies 0.26 ± 0.05 V from that of the stack with no layer, for an unknown cause. So the zero of these shifts is unsure by about that much, and those from the blank were mostly more negative than the measured ones.", "threshold_shift_of_all_cells_V": {"mean": -1.025, "standard_error": 0.08, "cells": 124, "mean_from_the_stack_with_no_layer": -0.768}, "r2SCAN": {"vacuum_step_hafnia_less_silica_eV": -1.192, "slab_gap_eV": 2.661, "highest_filled_state_shares": {"O": 0.93, "Si": 0.07, "Hf": 0.0, "Ra": 0.0, "Dy": 0.0}, "lowest_empty_state_shares": {"O": 0.55, "Si": 0.04, "Hf": 0.04, "Ra": 0.35, "Dy": 0.02}, "threshold_shift_V": -0.177, "largest_force_left_eV_per_angstrom": 0.051, "dopants": {"Dy": {"effective_coordination_number": 5.88, "oxygen_bond_angstrom": 2.282, "share_of_its_oxygens_on_Si": 0.31, "share_of_its_oxygens_on_Hf": 0.77}, "Ra": {"effective_coordination_number": 5.33, "oxygen_bond_angstrom": 2.758, "share_of_its_oxygens_on_Si": 0.42, "share_of_its_oxygens_on_Hf": 0.65}}, "Si_O_Si_bridges": 44, "oxygens_on_one_Si": 8, "O_O_bonds": 0}, "structure_from_the_learned_potentials": {"cell_angstrom": [10.5, 10.5, 30.0], "elements": "O O Si O O O O Si Si O O Si O O O Si O O Si Si Si O O Si O O O Si O O Si Si O O O O O Si Si O O O Si Si O O Si O O Si O O O O O O O O O Si O Si Si O O O O Si Si O O Si Hf O O O Hf Hf O O O Hf O Hf O Hf Hf O O Hf Hf O O O O Hf O O O O Hf Hf O Hf Hf O O O O O O O O O Hf Hf Hf Hf O O O O O Hf O O Hf O O O O Hf O O O Hf Hf O O O Hf O O O O Ra O Ra O Ra O O O Ra O O O Dy Ra Ra Dy", "tags": "10001011101011000110110111110011001110110101000100010101111001010000100011221212111121222222212221121212211211221112122212211111111212221122122111111111111111111", "positions_angstrom": [[7.614, 1.918, 10.306], [0.514, 7.755, 8.081], [7.578, 5.099, 6.12], [5.448, 2.96, 7.474], [7.722, 6.886, 14.689], [6.96, 9.418, 5.902], [10.245, 4.827, 12.166], [8.32, 3.187, 9.481], [2.651, 0.531, 9.506], [1.35, 4.02, 5.535], [8.082, 0.756, 12.934], [0.034, 3.964, 6.52], [1.094, 0.842, 9.964], [2.895, 0.032, 11.142], [3.249, 5.728, 5.766], [6.077, 6.374, 8.373], [7.47, 6.648, 5.546], [9.922, 6.173, 9.887], [1.183, 10.175, 11.126], [3.808, 7.034, 6.53], [3.842, 3.931, 11.311], [4.236, 2.857, 12.422], [5.039, 7.69, 5.701], [6.881, 5.671, 15.432], [9.939, 3.409, 9.944], [6.148, 7.335, 12.43], [10.401, 10.286, 12.106], [5.172, 6.688, 11.314], [6.71, 7.757, 7.806], [0.316, 5.029, 7.711], [7.924, 0.608, 9.322], [2.255, 7.275, 10.886], [4.504, 6.445, 7.904], [2.979, 3.756, 7.606], [8.109, 9.973, 10.551], [1.306, 8.585, 10.848], [8.058, 2.984, 7.997], [4.164, 3.02, 8.431], [9.581, 4.815, 10.66], [8.378, 8.673, 12.883], [4.05, 3.232, 5.283], [1.974, 6.327, 9.592], [5.555, 2.891, 5.867], [8.744, 10.086, 12.085], [9.461, 0.794, 8.714], [3.743, 1.508, 8.839], [9.966, 0.881, 7.184], [3.854, 7.634, 11.031], [0.534, 10.145, 6.872], [2.902, 4.169, 6.015], [2.411, 9.718, 8.611], [6.029, 6.396, 9.992], [6.595, 4.036, 5.355], [2.215, 4.104, 11.352], [0.008, 2.388, 6.907], [7.786, 4.344, 15.782], [4.522, 5.311, 11.913], [1.724, 4.504, 13.961], [1.783, 6.511, 12.257], [0.559, 6.25, 8.722], [9.084, 4.483, 5.954], [7.062, 8.006, 13.623], [1.488, 8.949, 7.525], [4.446, 3.758, 9.839], [8.576, 0.774, 6.374], [6.12, 1.372, 5.692], [6.996, 5.216, 7.655], [7.029, 0.372, 6.628], [1.369, 4.944, 12.473], [2.605, 8.134, 6.639], [6.599, 0.377, 8.253], [6.583, 7.89, 6.182], [9.566, 3.706, 20.646], [5.792, 7.569, 18.995], [6.56, 5.492, 24.709], [1.641, 0.244, 22.903], [1.762, 5.538, 19.412], [2.752, 8.991, 23.185], [0.947, 4.632, 17.865], [9.418, 3.743, 22.705], [3.444, 5.834, 15.958], [9.714, 7.309, 20.573], [0.263, 2.138, 20.288], [4.347, 3.676, 20.677], [4.118, 1.994, 24.674], [1.662, 9.098, 19.042], [0.166, 0.241, 24.29], [4.171, 0.245, 22.709], [9.366, 1.994, 24.665], [2.755, 1.994, 23.194], [8.002, 5.492, 23.181], [9.365, 5.497, 24.661], [6.561, 8.987, 24.71], [3.122, 1.96, 21.046], [1.309, 1.992, 24.717], [5.416, 0.239, 24.294], [4.168, 3.741, 22.71], [0.261, 5.361, 20.72], [8.449, 7.559, 18.965], [6.887, 3.74, 22.902], [4.432, 7.224, 20.565], [5.415, 7.239, 24.288], [5.823, 0.112, 19.01], [5.416, 3.74, 24.295], [8.004, 1.991, 23.187], [8.288, 5.584, 20.995], [3.03, 5.525, 21.098], [1.638, 3.742, 22.904], [3.406, 6.672, 18.706], [5.59, 2.103, 20.52], [9.416, 7.241, 22.698], [6.888, 0.241, 22.9], [0.314, 9.098, 20.724], [7.332, 1.479, 17.121], [6.348, 2.905, 16.277], [0.163, 3.742, 24.293], [6.971, 9.042, 19.694], [2.752, 5.494, 23.188], [1.308, 5.495, 24.711], [9.42, 0.246, 22.702], [8.313, 0.166, 19.158], [4.166, 7.24, 22.704], [6.561, 1.988, 24.714], [4.323, 0.249, 20.514], [8.266, 1.952, 21.038], [8.339, 8.958, 21.14], [9.798, 0.346, 20.546], [0.294, 0.008, 18.581], [5.485, 5.37, 20.389], [3.01, 8.819, 20.792], [3.176, 0.011, 18.856], [0.163, 7.242, 24.285], [5.845, 5.117, 14.351], [1.635, 7.242, 22.893], [4.118, 8.99, 24.66], [8.002, 8.991, 23.18], [7.124, 1.934, 19.226], [3.288, 4.012, 18.968], [6.886, 7.241, 22.892], [1.31, 8.989, 24.71], [4.352, 5.09, 17.545], [9.367, 8.993, 24.655], [4.116, 5.495, 24.665], [8.402, 3.612, 19.035], [7.959, 4.494, 10.601], [0.858, 6.335, 16.027], [1.871, 8.69, 17.048], [4.451, 8.753, 16.76], [6.156, 6.082, 16.836], [5.304, 0.413, 12.584], [5.516, 9.024, 21.059], [5.902, 2.172, 14.527], [4.272, 3.363, 16.351], [7.818, 3.282, 13.062], [6.159, 9.027, 14.456], [5.955, 3.695, 18.221], [0.714, 7.237, 19.058], [3.945, 4.159, 14.368], [1.792, 2.104, 17.942], [9.006, 9.979, 16.678], [7.213, 5.595, 19.062]]}, "structure_after_r2SCAN": {"cell_angstrom": [10.5, 10.5, 30.0], "elements": "O O Si O O O O Si Si O O Si O O O Si O O Si Si Si O O Si O O O Si O O Si Si O O O O O Si Si O O O Si Si O O Si O O Si O O O O O O O O O Si O Si Si O O O O Si Si O O Si Hf O O O Hf Hf O O O Hf O Hf O Hf Hf O O Hf Hf O O O O Hf O O O O Hf Hf O Hf Hf O O O O O O O O O Hf Hf Hf Hf O O O O O Hf O O Hf O O O O Hf O O O Hf Hf O O O Hf O O O O Ra O Ra O Ra O O O Ra O O O Dy Ra Ra Dy", "tags": "10001011101011000110110111110011001110110101000100010101111001010000100011221212111121222222212221121212211211221112122212211111111212221122122111111111111111111", "positions_angstrom": [[7.645, 1.91, 10.259], [0.514, 7.755, 8.081], [7.578, 5.099, 6.12], [5.448, 2.96, 7.474], [7.76, 6.682, 14.579], [6.96, 9.418, 5.902], [10.272, 4.714, 12.134], [8.342, 3.177, 9.423], [2.654, 0.529, 9.517], [1.35, 4.02, 5.535], [7.988, 0.643, 12.884], [0.034, 3.964, 6.52], [1.086, 0.836, 9.927], [2.861, 0.024, 11.14], [3.249, 5.728, 5.766], [6.077, 6.374, 8.373], [7.47, 6.648, 5.546], [9.947, 6.154, 9.9], [1.155, 10.155, 11.086], [3.808, 7.034, 6.53], [3.877, 3.896, 11.293], [4.323, 2.789, 12.343], [5.039, 7.69, 5.701], [6.889, 5.481, 15.329], [9.964, 3.394, 9.852], [6.104, 7.359, 12.422], [10.362, 10.284, 12.047], [5.147, 6.677, 11.312], [6.71, 7.757, 7.806], [0.316, 5.029, 7.711], [7.93, 0.573, 9.328], [2.239, 7.24, 10.888], [4.504, 6.445, 7.904], [2.979, 3.756, 7.606], [8.09, 9.915, 10.507], [1.287, 8.555, 10.86], [8.052, 2.996, 7.937], [4.164, 3.02, 8.431], [9.613, 4.767, 10.636], [8.402, 8.564, 12.824], [4.05, 3.232, 5.283], [1.984, 6.321, 9.562], [5.555, 2.891, 5.867], [8.705, 10.001, 12.056], [9.461, 0.794, 8.714], [3.743, 1.508, 8.839], [9.966, 0.881, 7.184], [3.829, 7.626, 11.028], [0.534, 10.145, 6.872], [2.902, 4.169, 6.015], [2.411, 9.718, 8.611], [6.022, 6.405, 9.987], [6.595, 4.036, 5.355], [2.245, 4.029, 11.291], [0.008, 2.388, 6.907], [7.786, 4.129, 15.63], [4.507, 5.296, 11.877], [1.795, 4.366, 13.899], [1.769, 6.429, 12.223], [0.559, 6.25, 8.722], [9.084, 4.483, 5.954], [7.115, 7.893, 13.618], [1.488, 8.949, 7.525], [4.481, 3.772, 9.808], [8.576, 0.774, 6.374], [6.12, 1.372, 5.692], [6.996, 5.216, 7.655], [7.029, 0.372, 6.628], [1.404, 4.844, 12.435], [2.605, 8.134, 6.639], [6.599, 0.377, 8.253], [6.583, 7.89, 6.182], [9.698, 3.388, 20.638], [5.944, 7.22, 19.019], [6.73, 5.161, 24.705], [1.81, -0.087, 22.899], [1.88, 5.224, 19.414], [2.922, 8.66, 23.181], [1.078, 4.314, 17.889], [9.587, 3.411, 22.701], [3.509, 5.558, 15.976], [9.856, 6.992, 20.563], [0.41, 1.846, 20.319], [4.478, 3.367, 20.667], [4.287, 1.663, 24.67], [1.789, 8.782, 19.029], [0.335, -0.091, 24.287], [4.34, -0.086, 22.705], [9.536, 1.662, 24.661], [2.924, 1.662, 23.19], [8.171, 5.16, 23.178], [9.534, 5.165, 24.657], [6.731, 8.656, 24.706], [3.287, 1.628, 21.031], [1.478, 1.661, 24.714], [5.586, -0.093, 24.29], [4.338, 3.41, 22.706], [0.401, 5.032, 20.736], [8.595, 7.261, 18.937], [7.057, 3.408, 22.899], [4.567, 6.901, 20.564], [5.585, 6.908, 24.284], [5.978, -0.235, 18.986], [5.585, 3.409, 24.291], [8.173, 1.66, 23.183], [8.426, 5.273, 20.979], [3.175, 5.204, 21.106], [1.808, 3.411, 22.9], [3.512, 6.418, 18.73], [5.725, 1.812, 20.408], [9.585, 6.909, 22.694], [7.058, -0.091, 22.896], [0.459, 8.773, 20.734], [7.472, 1.242, 17.085], [6.441, 2.664, 16.273], [0.333, 3.41, 24.289], [7.112, 8.716, 19.69], [2.921, 5.162, 23.184], [1.477, 5.163, 24.708], [9.589, -0.086, 22.699], [8.462, -0.143, 19.161], [4.336, 6.908, 22.7], [6.73, 1.657, 24.71], [4.47, -0.08, 20.485], [8.408, 1.634, 21.032], [8.481, 8.62, 21.136], [9.964, 0.042, 20.534], [0.457, -0.27, 18.656], [5.635, 5.048, 20.413], [3.165, 8.511, 20.825], [3.339, -0.358, 18.842], [0.332, 6.91, 24.281], [5.812, 5.006, 14.251], [1.804, 6.911, 22.889], [4.288, 8.658, 24.656], [8.171, 8.659, 23.176], [7.294, 1.603, 19.182], [3.432, 3.74, 18.98], [7.055, 6.91, 22.888], [1.479, 8.657, 24.706], [4.448, 4.834, 17.535], [9.537, 8.661, 24.651], [4.286, 5.163, 24.661], [8.525, 3.297, 19.026], [7.991, 4.484, 10.526], [0.947, 6.109, 16.059], [1.859, 8.458, 17.024], [4.565, 8.406, 16.795], [6.218, 5.884, 16.758], [5.277, 0.228, 12.72], [5.675, 8.704, 21.061], [5.785, 2.076, 14.524], [4.332, 3.102, 16.396], [7.634, 3.21, 12.902], [6.286, 8.886, 14.55], [6.104, 3.514, 18.146], [0.843, 6.919, 19.071], [3.998, 3.904, 14.4], [1.975, 1.812, 17.968], [9.221, 9.655, 16.784], [7.334, 5.292, 19.056]]}, "notes_on_the_results": {"known_limit": "Where our DFT code holds a lanthanide's 4f shell in the core, it uses pslibrary's PAW files with an added f projector. That projector was set by agreement with VASP, so a repeat in VASP isn't wholly independent. "}, "run_times": ["melt and quench of 2 cells with the learned potential PET-MAD, 64 runs (161 atoms): 2,037 to 5,938 s each on 4 vCPUs (AMD EPYC, Intel Xeon).", "r²SCAN relaxation in our DFT code, 127 runs (161 atoms): 320 to 2,757 s each on 16 vCPUs (AMD EPYC, Intel Xeon).", "HSE06 single point in our DFT code, 4 runs (161 atoms): 553 to 1,303 s each on 16 vCPUs (AMD EPYC, Intel Xeon)."]}